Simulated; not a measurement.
{"formula": "RbH", "space_group": "Fm-3m", "property": "Seebeck coefficient against doping and temperature", "of": {"carriers": "holes"}, "method": {"name": "Boltzmann equation at a constant relaxation time, on r²SCAN's bands with spin–orbit coupling and without rVV10", "program": "The DFT code and BoltzTraP2 26.3.1", "known_error": "In our only tests with gaps over 1 eV in r²SCAN, on three oxides and TiCoSb, whose gaps reach 2.2 eV, it fell short of all 14 measured coefficients, typically by a third."}, "notes": ["BoltzTraP2 interpolated the bands from 114 k-points that symmetry leaves distinct, and misses further points near the edges by about 1 meV.", "Each mass is that of one parabolic band with as many holes and the same conductivity or Seebeck coefficient.", "While one sign of carrier conducts, the coefficient depends on how the relaxation time changes with energy, and not on its length. The second set of values has scattering in proportion to the density of states, which in doped crystals missed measurements by more, nearly always falling short, and sometimes had the wrong sign.", "Doping only moves the Fermi level in the static crystal's bands, which is crude at 10²¹ per cm³. Phonon drag and polarons are left out, and whether the crystal can be so doped or so heated isn't calculated.", "The remaining notes are on the crystal's structure and ground state.", "The gap in r²SCAN+rVV10 is typically 20 to 30% too narrow, by our tests."], "caution": "Some of these results are doubtful; see the notes after them.", "structure": {"cell": {"a": 5.948}, "sites": [["Rb", "4a", 0, 0, 0], ["H", "4b", 0.5, 0.5, 0.5]], "relaxed_in": "r²SCAN+rVV10", "starting_structure": "a measured one, of the deuterated compound, from the Crystallography Open Database"}, "values": {"net_doping_per_cm3": [1e+18, 1e+19, 1e+20, 1e+21], "seebeck_coefficient_microvolt_per_K": {"300 K": [639, 441, 248, 93], "600 K": [738, 540, 344, 164], "900 K": [796, 598, 401, 212]}, "seebeck_coefficient_with_scattering_by_density_of_states_microvolt_per_K": {"300 K": [581, 383, 194, 48], "600 K": [671, 473, 277, 99], "900 K": [727, 529, 332, 145]}, "conductivity_over_relaxation_time_1e18_per_ohm_m_s": {"300 K": [0.027, 0.27, 2.6, 23], "600 K": [0.023, 0.23, 2.3, 21], "900 K": [0.019, 0.19, 1.9, 18]}, "fermi_level_below_the_valence_band_top_eV": {"300 K": [-0.13, -0.07, 0.0, 0.1], "600 K": [-0.32, -0.2, -0.07, 0.07], "900 K": [-0.53, -0.35, -0.17, 0.03]}, "conductivity_mass_in_electron_masses": {"300 K": [1.1, 1.1, 1.1, 1.2], "600 K": [1.2, 1.2, 1.2, 1.4], "900 K": [1.5, 1.5, 1.5, 1.6]}, "seebeck_mass_in_electron_masses": {"300 K": [3.1, 3.1, 3.1, 3.3], "600 K": [3.3, 3.3, 3.3, 3.5], "900 K": [3.5, 3.5, 3.5, 3.6]}, "highest_power_factor_over_relaxation_time_1e10_W_per_m_K2_s": {"300 K": 21, "600 K": 56, "900 K": 80}, "doping_at_that_power_factor_per_cm3": {"300 K": 5e+20, "600 K": 1e+21, "900 K": 1e+21}, "seebeck_coefficient_at_that_power_factor_microvolt_per_K": {"300 K": 136, "600 K": 164, "900 K": 212}, "gap_of_these_bands_eV": 3.31}, "ground_state": {"method": "r²SCAN+rVV10", "program": "dft", "energy_above_hull_meV_per_atom": 0, "magnetic_order": "none"}, "notes_on_the_results": {"notes": ["The bands have a gap of 3.31 eV, against a gap of 3.31 eV without spin–orbit coupling.", "Within 0.3 eV of their top, the valence bands have maxima at L (4 valleys). Valleys with a barrier of under 15 meV between them count as one.", "The highest power factor is sought among the dopings of 10¹⁷ to 10²¹ per cm³ that give the coefficient the carriers' own sign, and leave the Fermi level within 0.5 eV of the gap. At 600 and 900 K it is still rising at one of those limits.", "The remaining notes are on the crystal's structure and ground state.", "Learned potentials relaxed some other structures of this formula and put them higher, and DFT didn't calculate them, so one may still be lower."]}, "run_times": {"this_property": ["r²SCAN single point, 2 runs (2 atoms): 3 s (6×6×6 k-mesh) and 4 s (9×9×9 k-mesh) on 4 vCPUs (AMD EPYC).", "r²SCAN single point with band energies, 2 runs (2 atoms, 6×6×6 k-mesh): 4 s (bands at 47 k-points) and 4 s (bands at 3 k-points) on 4 vCPUs.", "r²SCAN+SOC single point with band energies, 3 runs (2 atoms, 6×6×6 k-mesh): from 5 s (bands at 35 k-points) to 5 s (bands at 34 k-points) on 4 vCPUs (AMD EPYC), summing to 15 s.", "BoltzTraP2, band interpolation and Boltzmann transport (2 atoms, 2 bands, 114 irreducible k-points): 5 s on 4 vCPUs (AMD EPYC).", "BoltzTraP2, band interpolation and search for valleys (2 atoms, 2 bands, 114 irreducible k-points): 3 s on 4 vCPUs (AMD EPYC).", "Together these used 2.5 vCPU-minutes."]}}